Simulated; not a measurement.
{"material": "amorphous SiO₂/largely crystalline HfO₂ with an oxide layer of 75% Ac and 25% Gd", "family": "dipole layers between amorphous silica and largely crystalline hafnia", "design": {"dopant": "Gd", "codopant": "Ac", "share": 75}, "added_cations_1e14_per_cm2": {"Ac": 5.44, "Gd": 1.81}, "method": "Learned potentials made this structure. NEP89 quenched the two films, and PET-MAD relaxed them, and then, with every mass set to 25 u, melted the middle of the stack at 5000 K, held it at 3200 K for 4.5 ps, cooled it to 1400 K in 9 ps and then to 100 K, and relaxed it. r²SCAN in VASP at 420 eV (PAW, Γ point, dipole correction) then relaxed it for up to 12 steps, towards 0.12 eV/Å. Atoms tagged 0 stayed where the potentials put them, and those tagged 2 moved as one body. A threshold shift is the vacuum step of a blank, which is the same stack with a layer of HfO₂, less this stack's. The learned potential is poor for open 4f shells, so it melted Y in place of Gd, and only the DFT relaxation tells the two apart. There Gd is trivalent, with its 4f electrons held in the core, so their levels are left out of the gap. Our DFT code has no PAW file of Eu, Gd or Yb with 4f in the core, so VASP calculated these cells. The undoped ones are our DFT code's.", "check_against_measurements": "This method missed its check: for six elements, differences between mean shifts were 0.32 V off, where 0.25 was allowed and predicting no change gives 0.44. That supports a large change's direction, and not its size. The other quantities are unchecked. No measured shift was compared for Ac. Measured with Gd alone, in other stacks: about −0.35 V from a cap of unknown dose, though +0.11 V without the gate's silicon overlayer (Caraveo-Frescas et al., Applied Physics Letters, 2012).", "limits": "There is no silicon channel, gate metal or fixed charge, and the layer was put at the interface by hand. The potentials have no explicit long-range electrostatics. PET-MAD's energies favour large dipoles more than r²SCAN's do, so it probably exaggerates differences between layers. The slab's free faces can set its gap. The melt's height is fixed by an assumed volume for each oxide, which the added thickness mostly repeats.", "note": "This is one small glass. Its step scatters from glass to glass by 0.6 to 1.2 V, depending on the layer, so only the mean of many is a prediction. A state's shares are of its weight inside VASP's PAW spheres, and another division would give other shares.", "zero_of_the_shifts": "The blank only adds HfO₂ to HfO₂, which should shift nothing, yet its vacuum step lies 0.26 ± 0.05 V from that of the stack with no layer, for an unknown cause. So the zero of these shifts is unsure by about that much, and those from the blank were mostly more negative than the measured ones.", "threshold_shift_of_all_cells_V": {"mean": -0.62, "standard_error": 0.065, "cells": 128, "mean_from_the_stack_with_no_layer": -0.355}, "r2SCAN": {"vacuum_step_hafnia_less_silica_eV": -1.668, "slab_gap_eV": 3.973, "highest_filled_state_shares": {"O": 0.95, "Si": 0.0, "Hf": 0.0, "Ac": 0.02, "Gd": 0.02}, "lowest_empty_state_shares": {"O": 0.14, "Si": 0.0, "Hf": 0.86, "Ac": 0.0, "Gd": 0.0}, "threshold_shift_V": 0.124, "largest_force_left_eV_per_angstrom": 0.321, "dopants": {"Ac": {"effective_coordination_number": 5.36, "oxygen_bond_angstrom": 2.512, "share_of_its_oxygens_on_Si": 0.65, "share_of_its_oxygens_on_Hf": 0.31}, "Gd": {"effective_coordination_number": 6.02, "oxygen_bond_angstrom": 2.367, "share_of_its_oxygens_on_Si": 0.5, "share_of_its_oxygens_on_Hf": 0.42}}, "Si_O_Si_bridges": 41, "oxygens_on_one_Si": 14, "O_O_bonds": 0}, "structure_from_the_learned_potentials": {"cell_angstrom": [10.5, 10.5, 30.0], "elements": "O Si Si Si O O O Si O O O O O O O Si O O Si Si O O Si O O Si O O Si O Si O Si O Si O O O Si O O O O O Si Si O O O Si O O O O Si O O Si O O O O O Si O Si O Si Si Si O O O O O Hf O Hf O O Hf Hf Hf Hf Hf O O O Hf O O O O Hf O Hf O O O O O O O O O O O O O Hf O Hf Hf O Hf Hf O O O O Hf Hf O O O Hf O O Hf O Hf Hf Hf O O O Hf O O O O Hf O O O Ac Gd Ac Ac O O O O O Gd O O O Ac Ac O Ac O O", "tags": "11101010011010101100010010001110100001111110111101101010100001010011101011112111111121212122222122121222122212212221111121112221112222112212212111111111111111111111", "positions_angstrom": [[0.503, 5.352, 13.189], [6.557, 9.461, 10.569], [2.848, 5.643, 10.621], [6.634, 8.382, 7.569], [5.05, 0.402, 13.257], [3.826, 2.789, 8.884], [7.406, 0.234, 11.142], [9.465, 2.589, 8.336], [0.504, 2.255, 7.873], [8.645, 4.298, 12.698], [1.744, 6.165, 9.587], [0.215, 10.23, 7.83], [6.442, 5.815, 11.587], [9.564, 5.928, 6.149], [4.989, 9.755, 10.849], [0.152, 10.073, 6.195], [0.338, 3.171, 11.755], [5.292, 3.6, 10.97], [8.408, 1.641, 5.9], [4.251, 2.934, 7.344], [5.741, 6.997, 7.57], [2.715, 9.873, 12.309], [5.97, 5.375, 7.491], [7.142, 5.053, 6.428], [7.997, 6.658, 13.48], [5.689, 0.572, 6.162], [8.088, 7.968, 7.025], [10.138, 7.206, 8.46], [10.441, 1.853, 10.929], [5.608, 7.666, 13.476], [5.714, 5.075, 10.37], [8.391, 1.663, 7.534], [3.87, 2.918, 10.469], [6.766, 9.087, 9.011], [2.854, 0.858, 6.207], [1.548, 0.157, 5.535], [4.211, 0.313, 5.492], [1.119, 1.074, 10.08], [0.229, 6.746, 9.893], [7.713, 1.64, 13.489], [4.34, 5.894, 10.037], [7.196, 8.237, 11.409], [2.752, 4.024, 10.895], [4.683, 4.481, 7.045], [10.098, 4.6, 12.04], [6.767, 7.156, 12.507], [6.192, 0.118, 18.18], [9.281, 2.306, 9.903], [3.076, 2.492, 6.282], [8.246, 0.462, 12.515], [1.688, 1.14, 17.077], [6.43, 4.784, 8.927], [9.987, 5.479, 10.681], [9.149, 4.119, 7.94], [7.935, 5.084, 13.954], [2.651, 0.53, 7.818], [8.441, 5.406, 17.821], [9.586, 7.378, 6.926], [9.504, 0.503, 5.501], [8.792, 3.213, 5.501], [6.974, 1.133, 5.311], [3.77, 1.597, 11.366], [6.045, 9.573, 6.656], [4.104, 0.05, 11.983], [5.433, 1.809, 7.198], [8.686, 4.574, 6.446], [0.221, 7.986, 10.873], [2.002, 5.923, 13.501], [1.621, 1.495, 15.472], [1.196, 0.878, 8.451], [9.832, 0.788, 11.985], [10.424, 8.464, 6.029], [8.515, 2.555, 20.994], [4.992, 2.525, 21.011], [1.482, 2.858, 20.982], [8.604, 6.614, 19.347], [10.202, 1.275, 22.874], [3.376, 3.837, 20.563], [8.108, 10.34, 20.148], [3.03, 4.894, 14.214], [4.902, 1.227, 19.222], [10.081, 3.786, 20.559], [10.026, 9.519, 20.464], [6.634, 9.032, 20.567], [6.702, 5.054, 24.262], [1.908, 7.289, 14.4], [4.954, 9.006, 24.627], [2.879, 5.473, 19.562], [4.954, 7.638, 23.156], [1.542, 7.936, 20.991], [3.198, 3.804, 22.676], [6.702, 6.522, 22.868], [10.206, 3.804, 22.68], [10.202, 5.053, 24.265], [3.2, 1.275, 22.871], [8.16, 0.92, 18.223], [4.95, 3.757, 24.627], [1.455, 9.003, 24.628], [8.215, 5.071, 20.581], [10.201, 6.523, 22.872], [10.132, 0.416, 18.87], [1.454, 3.756, 24.639], [1.452, 0.946, 24.689], [8.452, 0.949, 24.688], [6.602, 2.624, 18.844], [8.449, 6.201, 24.686], [6.709, 3.802, 22.679], [4.953, 0.947, 24.681], [4.841, 7.829, 20.976], [4.953, 2.388, 23.156], [6.71, 9.051, 22.673], [1.464, 1.425, 19.084], [1.452, 7.638, 23.154], [1.451, 6.199, 24.686], [8.453, 7.64, 23.154], [1.432, 6.846, 19.248], [3.054, 1.715, 14.857], [5.024, 10.362, 20.69], [1.396, 10.483, 20.627], [4.212, 8.79, 16.032], [10.202, 10.3, 24.26], [3.172, 9.287, 20.539], [0.214, 3.071, 18.799], [3.21, 0.075, 18.874], [3.204, 6.524, 22.872], [6.705, 10.303, 24.258], [10.204, 9.052, 22.672], [5.229, 4.985, 20.331], [6.785, 3.67, 20.584], [8.456, 7.965, 21.055], [1.452, 2.39, 23.163], [8.454, 2.392, 23.161], [3.202, 10.299, 24.258], [8.458, 3.758, 24.638], [8.641, 9.802, 13.569], [6.375, 4.764, 14.427], [3.201, 5.052, 24.263], [6.706, 1.274, 22.869], [3.311, 2.617, 19.005], [4.954, 6.2, 24.689], [8.456, 9.006, 24.63], [4.813, 6.55, 19.142], [3.202, 9.051, 22.671], [5.858, 2.221, 15.778], [8.274, 10.407, 16.537], [5.994, 10.312, 15.455], [9.23, 1.255, 15.113], [0.634, 9.037, 12.834], [0.037, 4.525, 16.776], [0.833, 0.11, 14.931], [8.632, 2.467, 16.977], [0.51, 2.658, 15.26], [1.31, 6.736, 17.267], [6.699, 7.517, 19.148], [6.954, 3.933, 16.739], [2.641, 6.376, 12.054], [8.71, 4.685, 15.293], [0.004, 5.584, 19.778], [4.542, 6.56, 15.226], [2.062, 9.026, 16.664], [3.236, 7.966, 18.889], [4.81, 2.836, 13.746], [5.275, 5.68, 17.409], [10.128, 8.089, 19.045]]}, "structure_after_r2SCAN": {"cell_angstrom": [10.5, 10.5, 30.0], "elements": "O Si Si Si O O O Si O O O O O O O Si O O Si Si O O Si O O Si O O Si O Si O Si O Si O O O Si O O O O O Si Si O O O Si O O O O Si O O Si O O O O O Si O Si O Si Si Si O O O O O Hf O Hf O O Hf Hf Hf Hf Hf O O O Hf O O O O Hf O Hf O O O O O O O O O O O O O Hf O Hf Hf O Hf Hf O O O O Hf Hf O O O Hf O O Hf O Hf Hf Hf O O O Hf O O O O Hf O O O Ac Gd Ac Ac O O O O O Gd O O O Ac Ac O Ac O O", "tags": "11101010011010101100010010001110100001111110111101101010100001010011101011112111111121212122222122121222122212212221111121112221112222112212212111111111111111111111", "positions_angstrom": [[0.521, 5.326, 13.124], [6.574, 9.396, 10.572], [2.897, 5.649, 10.603], [6.634, 8.382, 7.569], [5.153, 0.212, 13.183], [3.826, 2.789, 8.884], [7.411, 0.207, 11.05], [9.465, 2.589, 8.336], [0.504, 2.255, 7.873], [8.701, 4.215, 12.499], [1.828, 6.202, 9.544], [0.215, 10.23, 7.83], [6.483, 5.8, 11.618], [9.564, 5.928, 6.149], [4.995, 9.635, 10.817], [0.152, 10.073, 6.195], [0.445, 3.107, 11.734], [5.331, 3.586, 10.972], [8.408, 1.641, 5.9], [4.251, 2.934, 7.344], [5.741, 6.997, 7.57], [2.728, 9.821, 12.252], [5.97, 5.375, 7.491], [7.142, 5.053, 6.428], [8.201, 6.493, 13.446], [5.689, 0.572, 6.162], [8.088, 7.968, 7.025], [10.138, 7.206, 8.46], [10.468, 1.809, 10.926], [5.915, 7.664, 13.666], [5.754, 5.068, 10.391], [8.391, 1.663, 7.534], [3.906, 2.898, 10.475], [6.766, 9.087, 9.011], [2.854, 0.858, 6.207], [1.548, 0.157, 5.535], [4.211, 0.313, 5.492], [1.13, 1.02, 10.076], [0.289, 6.716, 9.854], [7.669, 1.788, 13.264], [4.399, 5.908, 10.056], [7.258, 8.198, 11.433], [2.799, 4.024, 10.874], [4.683, 4.481, 7.045], [10.189, 4.54, 11.947], [6.933, 7.091, 12.556], [6.679, -0.313, 18.518], [9.312, 2.293, 9.904], [3.076, 2.492, 6.282], [8.195, 0.525, 12.43], [1.996, 0.966, 16.955], [6.43, 4.784, 8.927], [10.113, 5.379, 10.569], [9.149, 4.119, 7.94], [8.071, 4.883, 13.851], [2.651, 0.53, 7.818], [8.777, 5.47, 17.505], [9.586, 7.378, 6.926], [9.504, 0.503, 5.501], [8.792, 3.213, 5.501], [6.974, 1.133, 5.311], [3.866, 1.545, 11.34], [6.045, 9.573, 6.656], [4.13, -0.036, 11.937], [5.433, 1.809, 7.198], [8.686, 4.574, 6.446], [0.206, 7.916, 10.873], [2.014, 5.916, 13.47], [1.778, 1.332, 15.35], [1.196, 0.878, 8.451], [9.816, 0.761, 11.98], [10.424, 8.464, 6.029], [8.898, 2.368, 20.858], [5.348, 2.294, 20.892], [1.859, 2.645, 20.856], [8.973, 6.46, 19.154], [10.588, 1.068, 22.706], [3.746, 3.616, 20.413], [8.599, 10.144, 20.171], [2.991, 4.869, 14.212], [5.259, 0.974, 19.177], [10.46, 3.596, 20.378], [10.446, 9.281, 20.326], [7.005, 8.935, 20.324], [7.088, 4.847, 24.095], [1.866, 7.291, 14.344], [5.339, 8.799, 24.459], [3.249, 5.295, 19.559], [5.339, 7.431, 22.989], [1.881, 7.726, 20.867], [3.583, 3.597, 22.509], [7.088, 6.315, 22.7], [10.591, 3.597, 22.512], [10.587, 4.846, 24.098], [3.586, 1.068, 22.704], [8.553, 0.74, 18.202], [5.335, 3.55, 24.46], [1.84, 8.796, 24.461], [8.548, 4.795, 20.204], [10.587, 6.316, 22.704], [10.512, 0.219, 18.76], [1.84, 3.549, 24.472], [1.837, 0.739, 24.521], [8.838, 0.742, 24.52], [6.901, 2.334, 18.762], [8.834, 5.994, 24.518], [7.095, 3.595, 22.512], [5.339, 0.74, 24.513], [5.249, 7.627, 20.853], [5.338, 2.181, 22.988], [7.095, 8.844, 22.506], [1.841, 1.222, 18.924], [1.837, 7.431, 22.986], [1.836, 5.992, 24.519], [8.838, 7.433, 22.987], [1.824, 6.626, 19.11], [3.187, 1.597, 14.692], [5.314, 10.159, 20.689], [1.785, 10.268, 20.486], [4.401, 8.579, 15.979], [10.588, 10.093, 24.092], [3.529, 9.075, 20.401], [0.64, 2.888, 18.676], [3.593, -0.121, 18.771], [3.589, 6.317, 22.704], [7.09, 10.096, 24.091], [10.59, 8.845, 22.505], [5.601, 4.736, 20.205], [7.146, 3.431, 20.441], [8.845, 7.734, 20.884], [1.837, 2.184, 22.995], [8.84, 2.185, 22.993], [3.587, 10.092, 24.091], [8.843, 3.551, 24.47], [8.442, 9.889, 13.57], [6.518, 4.67, 14.386], [3.587, 4.845, 24.096], [7.091, 1.067, 22.701], [3.699, 2.407, 18.879], [5.339, 5.993, 24.522], [8.841, 8.799, 24.462], [5.176, 6.354, 19.097], [3.587, 8.844, 22.504], [6.296, 1.944, 15.744], [8.531, 10.366, 16.483], [6.295, 9.876, 15.203], [9.199, 1.474, 15.034], [0.616, 9.03, 12.806], [0.314, 4.394, 16.626], [0.9, -0.0, 14.877], [8.965, 2.401, 17.102], [0.693, 2.525, 15.182], [1.798, 6.426, 17.159], [7.053, 7.329, 19.016], [7.172, 3.757, 16.693], [2.677, 6.37, 12.037], [8.865, 4.209, 15.085], [0.342, 5.394, 19.601], [4.634, 6.33, 15.245], [2.184, 8.852, 16.49], [3.601, 7.755, 18.808], [5.092, 2.61, 13.709], [5.55, 5.445, 17.382], [10.556, 7.899, 18.851]]}, "run_times": ["melt and quench of 2 cells with the learned potential PET-MAD, 64 runs (164 atoms): 2,941 to 5,178 s each on 4 vCPUs (AMD EPYC, Intel Xeon).", "r²SCAN relaxation in VASP, 128 runs (164 atoms): 1,108 to 4,688 s each on 16 vCPUs (AMD EPYC, Intel Xeon).", "HSE06 single point in VASP, 4 runs (164 atoms): 1,620 to 2,258 s each on 16 vCPUs (AMD EPYC, Intel Xeon)."]}